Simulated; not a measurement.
{"formula": "Ta3Sb(PO4)6", "space_group": "R3", "property": "Seebeck coefficient against doping and temperature", "of": {"carriers": "holes"}, "method": {"name": "Boltzmann equation at a constant relaxation time, on HSE06's bands with spin–orbit coupling, as our own script fitted them to its levels and r²SCAN's", "program": "The DFT code and BoltzTraP2 26.3.1", "known_error": "In our only tests with gaps over 1 eV in r²SCAN, on three oxides and TiCoSb, whose gaps reach 2.2 eV, it fell short of all 14 measured coefficients, typically by a third."}, "notes": ["BoltzTraP2 interpolated the bands from 24 k-points that symmetry leaves distinct, and misses further points near the edges by about 3 meV.", "Each mass is that of one parabolic band with as many holes and the same conductivity or Seebeck coefficient.", "The values without an axis are for grains of all orientations side by side.", "While one sign of carrier conducts, the coefficient depends on how the relaxation time changes with energy, and not on its length. The second set of values has scattering in proportion to the density of states, which in doped crystals missed measurements by more, nearly always falling short, and sometimes had the wrong sign.", "The highest power factor is sought among the dopings of 10¹⁷ to 10²¹ per cm³ that give the coefficient the carriers' own sign, and leave the Fermi level within 0.5 eV of the gap.", "Doping only moves the Fermi level in the static crystal's bands, which is crude at 10²¹ per cm³. Phonon drag and polarons are left out, and whether the crystal can be so doped or so heated isn't calculated.", "The remaining notes are on the crystal's structure and ground state.", "The gap in r²SCAN is typically 20 to 30% too narrow, by our tests."], "caution": "Some of these results are doubtful; see the notes after them.", "values": {"net_doping_per_cm3": [1e+18, 1e+19, 1e+20, 1e+21], "seebeck_coefficient_microvolt_per_K": {"300 K": [721, 522, 323, 107], "600 K": [722, 523, 323, 104], "900 K": [721, 522, 322, 102]}, "seebeck_coefficient_with_scattering_by_density_of_states_microvolt_per_K": {"300 K": [717, 519, 320, 115], "600 K": [728, 529, 329, 113], "900 K": [727, 528, 328, 110]}, "seebeck_coefficient_by_axis_microvolt_per_K": {"a": {"300 K": [719, 521, 321, 105], "600 K": [721, 523, 322, 103], "900 K": [720, 522, 321, 101]}, "c": {"300 K": [725, 526, 326, 110], "600 K": [724, 525, 325, 105], "900 K": [722, 523, 323, 103]}}, "conductivity_over_relaxation_time_1e18_per_ohm_m_s": {"300 K": [0.0022, 0.022, 0.21, 1.8], "600 K": [0.0013, 0.013, 0.12, 1.0], "900 K": [0.00089, 0.0089, 0.087, 0.69]}, "conductivity_over_relaxation_time_by_axis_1e18_per_ohm_m_s": {"a": {"300 K": [0.0022, 0.022, 0.22, 1.8], "600 K": [0.0013, 0.013, 0.13, 1.0], "900 K": [0.0009, 0.009, 0.088, 0.7]}, "c": {"300 K": [0.0021, 0.021, 0.2, 1.7], "600 K": [0.0012, 0.012, 0.12, 0.98], "900 K": [0.00087, 0.0086, 0.085, 0.68]}}, "fermi_level_below_the_valence_band_top_eV": {"300 K": [-0.18, -0.12, -0.06, 0.01], "600 K": [-0.39, -0.27, -0.15, -0.02], "900 K": [-0.6, -0.42, -0.24, -0.04]}, "conductivity_mass_in_electron_masses": {"300 K": [13, 13, 13, 16], "600 K": [22, 22, 23, 28], "900 K": [32, 32, 32, 41]}, "seebeck_mass_in_electron_masses": {"300 K": [5.8, 5.8, 5.7, 3.9], "600 K": [2.9, 2.9, 2.8, 1.9], "900 K": [1.9, 1.9, 1.9, 1.2]}, "highest_power_factor_over_relaxation_time_1e10_W_per_m_K2_s": {"300 K": 3.1, "600 K": 1.8, "900 K": 1.3}, "doping_at_that_power_factor_per_cm3": {"300 K": 4e+20, "600 K": 4e+20, "900 K": 4e+20}, "seebeck_coefficient_at_that_power_factor_microvolt_per_K": {"300 K": 198, "600 K": 205, "900 K": 207}, "gap_of_these_bands_eV": 3.51}, "structure": {"cell": {"a": 8.726, "c": 22.379}, "sites": [["Ta", "3a", 0, 0, 0], ["Ta", "3a", 0, 0, 0.2175], ["Ta", "3a", 0, 0, 0.4986], ["Sb", "3a", 0, 0, 0.7191], ["P", "9b", 0.0006, 0.7153, 0.6074], ["P", "9b", 0.0235, 0.2802, 0.1077], ["O", "9b", 0.0204, 0.8249, 0.5507], ["O", "9b", 0.0458, 0.1951, 0.1646], ["O", "9b", 0.0753, 0.2074, 0.0529], ["O", "9b", 0.075, 0.494, 0.4365], ["O", "9b", 0.1501, 0.6848, 0.9294], ["O", "9b", 0.164, 0.4785, 0.1138], ["O", "9b", 0.1738, 0.7316, 0.3259], ["O", "9b", 0.1825, 0.729, 0.619]], "relaxed_in": "r²SCAN", "starting_structure": "a calculated one from the Materials Project"}, "ground_state": {"method": "r²SCAN", "program": "dft", "energy_above_hull_meV_per_atom": 0, "magnetic_order": "none"}, "notes_on_the_results": {"notes": ["The holes are so heavy that they may hop rather than move in bands, which the calculation assumes.", "The bands are r²SCAN's, corrected by a fit to HSE06's own levels at 23 k-points. Near the edges the fit misses a point that is left out of it by about 1 meV, on average.", "The bands have a gap of 3.51 eV, against a gap of 2.63 eV in r²SCAN with spin–orbit coupling.", "Within 0.3 eV of their top, the valence bands have maxima at the zone-boundary point k = (0, 0, 1.5) (one valley). Here k is in the reciprocal axes of the conventional cell. Valleys with a barrier of under 15 meV between them count as one."]}, "run_times": {"this_property": ["r²SCAN+SOC single point with band energies, 4 runs (34 atoms, 25 k-points): from 22 s (bands at 3 k-points) to 93 s (bands at 31 k-points) on 16 vCPUs (Intel Xeon), summing to 3.2 min.", "Gaussian-process model of a hybrid's correction to the bands, 3 runs: 1 to 2 s each on 4 vCPUs (AMD EPYC), summing to 5 s.", "HSE06+SOC single point with band energies, 3 runs (34 atoms, 2×2×2 k-mesh, light settings): from 2.7 min (bands at 1 k-point) to 13 min (bands at 9 k-points) on 32 vCPUs (Intel Xeon), summing to 23 min.", "BoltzTraP2, band interpolation and Boltzmann transport (34 atoms, 20 bands, 24 irreducible k-points): 5 s on 4 vCPUs (AMD EPYC).", "BoltzTraP2, band interpolation and search for valleys (34 atoms, 20 bands, 24 irreducible k-points): 3 s on 4 vCPUs (AMD EPYC).", "Together these used 13 vCPU-hours."]}}